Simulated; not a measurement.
{"formula": "Na2Cd3O4", "space_group": "C2/m", "property": "Bader charges", "method": {"name": "r²SCAN, with Bader's analysis of the density", "program": "our DFT code", "known_error": "In our tests on over 100 crystals, our DFT code's and VASP's mean charges of an element differed by 0.01 e in the median, and by about 0.3 e at most, in perchlorates, where our DFT code's match a calculation with all the electrons."}, "notes": ["Sites are numbered by element in the order of the structure's list, and are given only where an element's atoms differ by 0.05 e or more.", "A Bader charge is not an oxidation state: in a salt it's usually smaller, and in an alloy it also counts how the atoms share the space.", "Our own script averages the atoms' charges, and gives any maximum of the density on a bond between two like atoms of a non-metal or metalloid to those atoms.", "The remaining notes are on the crystal's structure and ground state.", "The gap of an oxide of Zn, Cd, In or tetravalent Sn in r²SCAN is often half the real one."], "values": {"mean_charges_e": {"Na": 0.85, "Cd": 1.17, "O": -1.3}, "charges_of_unlike_sites_e": {"Cd1": 1.21, "Cd2": 1.15, "O1": -1.33, "O2": -1.28}, "mean_basin_volumes_Å3": {"Na": 9.1, "Cd": 17.1, "O": 15.2}}, "structure": {"cell": {"a": 11.142, "b": 3.317, "c": 8.317, "beta": 122.06}, "sites": [["Na", "4i", 0.3741, 0, 0.6176], ["Cd", "2a", 0, 0, 0], ["Cd", "4i", 0.2008, 0, 0.8116], ["O", "4i", 0.2228, 0, 0.2934], ["O", "4i", 0.4086, 0, 0.1136]], "relaxed_in": "r²SCAN", "starting_structure": "a calculated one from the Alexandria database"}, "ground_state": {"method": "r²SCAN", "program": "our DFT code", "energy_above_hull_meV_per_atom": 22, "magnetic_order": "none"}, "run_times": {"this_property": ["Our DFT code, r²SCAN single point with Bader charges (9 atoms, 300 k-points): 36 s on 4 vCPUs (Intel Xeon)."]}}